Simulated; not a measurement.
{"formula": "NaCd2GaTe4", "space_group": "I-42m", "property": "electric field gradients and quadrupole couplings", "method": {"name": "r²SCAN+rVV10", "program": "dft", "known_error": "In our tests on 74 crystals, 83 quadrupole couplings of various elements lay typically 10% from the measured ones, and within 25% four times in five, though small ones can be far off."}, "notes": ["The gradients are for atoms at rest. Vzz is the tensor's principal value of largest size. A coupling is the size of eQVzz/h, for the isotope's tabulated quadrupole moment Q (Stone, IAEA, INDC(NDS)-0833, 2021).", "Spin–orbit coupling is left out, which can move the gradients at and beside Te. In our tests it moved some heavy elements' by next to nothing, and Bi's in Bi₂Se₃ by over half.", "The remaining notes are on the crystal's structure and ground state.", "The gap in r²SCAN+rVV10 is typically 20 to 30% too narrow, by our tests.", "With spin–orbit coupling a gap in r²SCAN+rVV10 is usually too narrow, so it needn't be nearer the real one than the gap without."], "structure": {"cell": {"a": 6.752, "c": 11.956}, "sites": [["Na", "2a", 0, 0, 0], ["Cd", "4d", 0, 0.5, 0.25], ["Ga", "2b", 0, 0, 0.5], ["Te", "8i", 0.2263, 0.2263, 0.3773]], "relaxed_in": "r²SCAN+rVV10", "starting_structure": "a calculated one from the Alexandria database"}, "values": {"sites": {"Na": {"Vzz_1e21_V_per_m2": 0.78, "asymmetry": 0.0, "isotope": "23Na", "quadrupole_coupling_size_MHz": 1.97, "highest_NQR_line_MHz": 0.985}, "Cd": {"Vzz_1e21_V_per_m2": 3.07, "asymmetry": 0.0}, "Ga": {"Vzz_1e21_V_per_m2": 0.158, "asymmetry": 0.0, "Vzz_axis": "along c", "isotope": "69Ga", "quadrupole_coupling_size_MHz": 0.653, "highest_NQR_line_MHz": 0.326}, "Te": {"Vzz_1e21_V_per_m2": -31.4, "asymmetry": 0.58}}}, "ground_state": {"method": "r²SCAN+rVV10", "program": "dft", "energy_above_hull_meV_per_atom": 27, "magnetic_order": "none"}, "notes_on_the_results": {"notes": ["By Löwdin's projections, Ga's p orbital along the axis of Vzz holds 0.64 electrons, and the two across it 0.63 each on average. These counts move charge from anions to cations, so they compare only between sites with like neighbours, and to about 0.03 electron. In our tests an imbalance of under 0.2 electron followed the gradient poorly."]}, "run_times": {"this_property": ["r²SCAN+rVV10 single point with electric field gradients (8 atoms, 128 k-points): 44 s on 4 vCPUs (Intel Xeon).", "r²SCAN+rVV10 single point (8 atoms, 128 k-points): 50 s on 4 vCPUs (Intel Xeon).", "Together these used 6.3 vCPU-minutes."]}}